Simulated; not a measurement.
{"formula": "Sc6Ge2PTe3", "space_group": "C2/m", "property": "optical response and colour of a metal", "method": {"name": "r²SCAN", "program": "dft", "known_error": "In our tests on 21 metals, its reflectance near 633 nm missed the measured one by 4 percentage points in the median, but by 19 to 28 in copper, TiN and AuAl₂, and in an earlier test by 38 in VN."}, "notes": ["The spectrum is that of independent particles, without local fields or spin–orbit coupling. The free electrons' damping isn't calculated, but taken as 0.1 eV. The transitions between bands are smeared by 0.1 eV, and their lifetimes, which would smooth peaks and dips, are left out.", "A reflectance is a flat surface's at normal incidence, and the colour is that of its mirror reflection in daylight. They and ε are means over polarisations. The film is free-standing and has that mean ε, and the sunlight is AM1.5G. The sphere is far smaller than the wavelength, and a value for a range is a mean over photon energy. The dip is the lowest clear local minimum from 390 to 750 nm, and its place is only rough.", "The lowest plasmon is taken as the first energy at which ε₁ rises through zero with an ε₂ under 2, or under 5 if that zero is sharp. The strongest peak of energy loss can lie far higher."], "structure": {"cell": {"a": 6.897, "b": 11.942, "c": 7.05, "beta": 109.04}, "sites": [["Sc", "4i", 0.2587, 0, 0.7852], ["Sc", "8j", 0.2364, 0.1652, 0.2138], ["Ge", "4g", 0, 0.3334, 0], ["P", "2a", 0, 0, 0], ["Te", "2d", 0, 0.5, 0.5], ["Te", "4h", 0, 0.1676, 0.5]], "relaxed_in": "r²SCAN", "starting_structure": "a calculated one from the Alexandria database"}, "values": {"unscreened_plasma_energy_of_free_electrons_eV": 2.9, "least_unscreened_plasma_energy_over_polarisations_eV": 2.49, "polarisation_of_plasmon_and_onset": "in the direction in which the crystal conducts best", "lowest_plasmon_eV": 0.7, "interband_onset_eV": null, "width_of_clear_window_above_plasmon_eV": 0.0, "reflectance_percent": {"450 nm": 38, "550 nm": 39, "633 nm": 44, "650 nm": 45}, "permittivity_at_633_nm": {"ε1": 5.6, "ε2": 15}, "dip_in_reflectance": {"wavelength_nm": 500, "reflectance_percent": 35}, "interband_ε2": {"0.5 eV": 0.46, "0.75 eV": 1.7, "1 eV": 5.6, "1.25 eV": 12, "1.5 eV": 15, "2 eV": 14, "3 eV": 11, "5 eV": 8.3}, "colour_CIELAB": {"L*": 69, "a*": 4, "b*": 3, "C*": 5}, "sunlight_absorbed_by_an_opaque_piece_percent": 59, "daylight_through_a_10_nm_film_percent": 36, "width_of_hyperbolic_range_eV": 0.0, "absorption_of_a_small_sphere_in_water_um2_per_um3": {"400 to 700 nm": 14, "700 to 1350 nm": 4.2}, "mean_interband_ε2_from_800_to_2500_nm": 7.1}, "ground_state": {"method": "r²SCAN", "program": "dft", "energy_above_hull_meV_per_atom": 18, "magnetic_order": "none"}, "notes_on_the_results": {"notes": ["The free electrons' plasma energy is 2.90 eV (3.1 along a, 3.1 along b and 2.5 perpendicular to the ab plane). The plasmon is given for light polarised in the direction in which the crystal conducts best. With the transitions between bands, the lowest plasmon lies at 0.70 eV, where that polarisation's ε₁ rises through zero and ε₂, with the free electrons' part, is 4.4. With such a loss a zero counts only if its width is under a fifth of its energy, and this one's width is 0.13 eV, which depends on the assumed damping.", "Up to 8 eV, the mean ε₂ of the transitions between bands has local peaks of 16 at 1.7 eV and 11 at 3.0 eV. For light polarised in the direction in which the crystal conducts best, the ε₂ of the transitions between bands is already over 1 at 0.3 eV, the lowest energy that is looked at, so no onset is given. But it falls under 1 higher up. Counting only energies below 5 eV, it stays there longest from 0.36 eV, and that stretch ends at 0.64 eV. It is over 1 at the plasmon, so no clear window, in which it would stay under 1, opens there.", "At 633 nm, depending on the polarisation, the reflectance runs from 43 to 45%, a contrast of 2 points.", "Between 0.5 and 5 eV, a small sphere of it in water absorbs with its most prominent peak at 0.65 eV, where its cross-section for each volume is 11 μm² per μm³ and ε is −3.4 + 4.5i for the polarisation that absorbs most. By 5 eV that cross-section has risen further, to 57. The sphere's plasmon needs ε₁ near −3.5 and a small ε₂.", "From 4.56 eV to 6.31 eV, ε₁ is negative for one polarisation and positive for another, and that is the widest of several such stretches. But to count as hyperbolic it has to be larger in size than ε₂ in both, and no such range is 0.05 eV wide. Within that stretch it comes nearest at 5.68 eV, where ε is −0.80 + 6.0i along b and 0.84 + 6.5i perpendicular to the ab plane."]}, "run_times": {"this_property": ["r²SCAN single point with independent-particle optics (12 atoms, 240 k-points, 184 bands, k·p interpolation between the k-points): 56 s on 16 vCPUs (AMD EPYC)."]}}